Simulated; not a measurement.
{"formula": "KLi3B4O8", "space_group": "R-3", "property": "spin–orbit splittings at the band edges", "method": {"name": "r²SCAN with spin–orbit coupling", "program": "dft", "known_error": "In our tests on 11 semiconductors with no atom heavier than tellurium, r²SCAN's split-off energies were typically 5% under the measured ones (in Carrier and Wei, arXiv:cond-mat/0403409), while its gaps are usually too narrow, and its spin splittings have had only one test against measurement (Sakano et al., arXiv:1205.3005)."}, "notes": ["The bands, and so the gap, were made self-consistent with spin–orbit coupling, with no atom moved.", "The crystal has an inversion, which with time reversal keeps every level twofold, so no band's spins are split.", "Coordinates of k are in the reciprocal axes of the conventional cell.", "The remaining notes are on the crystal's structure and ground state.", "The gap in r²SCAN is typically 20 to 30% too narrow, by our tests."], "values": {"r²SCAN_gap_without_the_coupling_eV": 5.92, "r²SCAN_gap_with_the_coupling_eV": 5.92, "valence_top_at": "zone-boundary point k = (0, 0, 1.5)", "conduction_bottom_at": "Γ", "valence_spin_splitting_meV": 0, "valence_spin_splitting_coefficient_α_eV_Å": 0, "conduction_spin_splitting_meV": 0, "conduction_spin_splitting_coefficient_α_eV_Å": 0}, "structure": {"cell": {"a": 9.192, "c": 19.75}, "sites": [["K", "3a", 0, 0, 0], ["K", "6c", 0, 0, 0.3252], ["Li", "3b", 0, 0, 0.5], ["Li", "6c", 0, 0, 0.1685], ["Li", "18f", 0.0205, 0.4072, 0.7176], ["B", "18f", 0.0034, 0.5949, 0.4207], ["B", "18f", 0.0106, 0.5047, 0.1662], ["O", "18f", -0.0004, 0.7833, 0.5346], ["O", "18f", 0.005, 0.5076, 0.3669], ["O", "18f", 0.0518, 0.8158, 0.1138], ["O", "18f", 0.047, 0.2285, 0.2156]], "relaxed_in": "r²SCAN", "starting_structure": "a measured one from the Crystallography Open Database"}, "ground_state": {"method": "r²SCAN", "program": "dft", "energy_above_hull_meV_per_atom": 0, "magnetic_order": "none"}, "notes_on_the_results": {"notes": ["Without the coupling, neither edge is a threefold level that lies clear of the other bands, so no split-off energy is given."]}, "run_times": {"this_property": ["r²SCAN+SOC single point with band energies (48 atoms, 3×3×3 k-mesh, with a search for the band edges over many further k-points): 26 s on 16 vCPUs (AMD EPYC)."]}}